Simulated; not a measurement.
{"formula": "MgInTiCl6", "space_group": "Cc", "property": "magnetic ground state among collinear orders", "method": {"name": "r²SCAN+U+rVV10 (U = 1.4 eV on Ti)", "program": "dft", "known_error": "On oxides and halides with a U in our tests, it told rightly whether a magnet has a net moment or is an antiferromagnet in 158 of 184, missed measured ordered moments by 0.3 μB on average, and gave an order to 10 of 11 that really have none. Its competing phases and elements may have used any of our builds. Put on one zero, their energies agreed within 0.13 meV per atom in nine of ten, but about one magnetic run in fifty ended in another state."}, "notes": ["The moments are spins alone, and a site's is that within a sphere whose radius is about 0.4 of its atom's shortest bond.", "In our tests on five chlorides and bromides, the gap in r²SCAN with a U was up to 1.5 eV too narrow.", "A U can give moments to a compound with one d electron that really has none, as it does the metal SrVO₃, and VO₂, whose ions really pair.", "With a U, an order of the d orbitals can distort a crystal far more than it really does."], "caution": "Some of these results are doubtful; see the notes after them.", "values": {"magnetic_order": "ferromagnetic", "kind_of_order_is_decided_in_this_method": false, "net_moment_μB_per_formula_unit": 1.0, "magnetisation_T": 0.048, "site_moments_μB": {"Ti": 0.84}}, "structure": {"cell": {"a": 6.425, "b": 11.122, "c": 13.59, "beta": 90.03}, "sites": [["Mg", "4a", 0, 0.1651, 0], ["In", "4a", 0.0072, 0.4997, 0.75], ["Ti", "4a", 0.0037, 0.1674, 0.5], ["Cl", "4a", 0.1318, 0.0048, 0.3974], ["Cl", "4a", 0.1872, 0.3121, 0.3948], ["Cl", "4a", 0.1931, 0.3146, 0.8975], ["Cl", "4a", 0.312, 0.1844, 0.6031], ["Cl", "4a", 0.3219, 0.1868, 0.1022], ["Cl", "4a", 0.3783, 0.4971, 0.1052]], "relaxed_in": "r²SCAN+U+rVV10 (U = 1.4 eV on Ti)", "starting_structure": "a calculated one from the Alexandria database"}, "ground_state": {"method": "r²SCAN+U+rVV10", "program": "dft", "energy_above_hull_meV_per_atom": 19}, "notes_on_the_results": {"notes": ["The lowest orders that were compared lie within 1 meV per magnetic atom of each other, so in this method the crystal would order only below about 10 K, if at all, unless other pairs of spins couple more strongly.", "The crystal's relaxation began in space group P-31c with 18 atoms in the primitive cell, and didn't keep that symmetry.", "The magnetic order is undecided, since the lowest states are too close to rank with confidence. One of them has opposed spins and no net moment, and the values are for another.", "This is the lowest state found from 11 collinear starts. The gap depends on the order: in r²SCAN+U+rVV10 and on the same k-points, another state, with opposed spins and no net moment, has a gap that is 0.14 eV wider.", "The electrons with a U may settle in several states, and this is the lowest that a search found in this cell. The orbitals with a U have less symmetry than the starting structure, and the atoms were free to follow."]}}